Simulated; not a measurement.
{"formula": "BaZrCl6", "space_group": "C2/c", "property": "electric field gradients and quadrupole couplings", "method": {"name": "r²SCAN+rVV10", "program": "dft", "known_error": "In our tests on 74 crystals, 83 quadrupole couplings of various elements lay typically 10% from the measured ones, and within 25% four times in five, though small ones can be far off."}, "notes": ["The gradients are for atoms at rest. Vzz is the tensor's principal value of largest size. A coupling is the size of eQVzz/h, for the isotope's tabulated quadrupole moment Q (Stone, IAEA, INDC(NDS)-0833, 2021). A site's number counts its element's sites in the structure's order.", "The remaining notes are on the crystal's structure and ground state.", "The gap of a halide in r²SCAN+rVV10 is typically 25 to 35% too narrow, by our tests."], "caution": "Some of these results are doubtful; see the notes after them.", "values": {"sites": {"Ba": {"Vzz_1e21_V_per_m2": 5.77, "asymmetry": 0.05, "isotope": "137Ba", "quadrupole_coupling_size_MHz": 32.9, "highest_NQR_line_MHz": 16.5}, "Zr": {"Vzz_1e21_V_per_m2": -3.81, "asymmetry": 0.2, "isotope": "91Zr", "quadrupole_coupling_size_MHz": 16.2, "highest_NQR_line_MHz": 4.82}, "Cl1": {"Vzz_1e21_V_per_m2": 4.4, "asymmetry": 0.87, "Vzz_axis": "towards a neighbouring Zr", "isotope": "35Cl", "quadrupole_coupling_size_MHz": 8.7, "highest_NQR_line_MHz": 4.86}, "Cl2": {"Vzz_1e21_V_per_m2": -3.87, "asymmetry": 0.98, "isotope": "35Cl", "quadrupole_coupling_size_MHz": 7.65, "highest_NQR_line_MHz": 4.39}, "Cl3": {"Vzz_1e21_V_per_m2": -5.57, "asymmetry": 0.55, "Vzz_axis": "at 89° to its shortest bond (to Zr)", "isotope": "35Cl", "quadrupole_coupling_size_MHz": 11.0, "highest_NQR_line_MHz": 5.77}}}, "structure": {"cell": {"a": 10.017, "b": 8.471, "c": 10.748, "beta": 92.07}, "sites": [["Ba", "4e", 0, 0.5244, 0.25], ["Zr", "4c", 0.25, 0.25, 0], ["Cl", "8f", 0.0283, 0.1736, 0.918], ["Cl", "8f", 0.1781, 0.4699, 0.501], ["Cl", "8f", 0.1827, 0.214, 0.2184]], "relaxed_in": "r²SCAN+rVV10", "starting_structure": "a guess, made by putting other elements into another crystal's structure, and relaxing or resizing it with learned potentials"}, "ground_state": {"method": "r²SCAN+rVV10", "program": "dft", "energy_above_hull_meV_per_atom": 0, "magnetic_order": "none"}, "notes_on_the_results": {"notes": ["By Löwdin's projections, Cl1's p orbital along the axis of Vzz holds 1.75 electrons, and the two across it 1.83 each on average; Cl2's p orbital along the axis of Vzz holds 1.85 electrons, and the two across it 1.78 each on average; Cl3's p orbital along the axis of Vzz holds 1.87 electrons, and the two across it 1.78 each on average. These counts move charge from anions to cations, so they compare only between sites with like neighbours, and to about 0.03 electron. In our tests an imbalance of under 0.2 electron followed the gradient poorly.", "Where the asymmetry is near 1, Vzz's sign and axis say little."]}, "run_times": {"this_property": ["r²SCAN+rVV10 single point with electric field gradients (16 atoms, 96 k-points): 13 s on 16 vCPUs (Intel Xeon).", "r²SCAN+rVV10 single point (16 atoms, 96 k-points): 14 s on 16 vCPUs (Intel Xeon).", "Together these used 7.2 vCPU-minutes."]}}